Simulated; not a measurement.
{"formula": "Dy2Rh3Si5", "space_group": "Ibam", "property": "orbital make-up of the electronic states", "method": {"name": "r²SCAN, with Löwdin's projections of the states", "program": "our DFT code", "known_error": "In our tests on 61 crystals, our DFT code and VASP agreed within 0.05 eV on a centre and 1 point on a share nine times in ten, but another choice of orbitals often changes a share by 10 to 60% of itself, and typically moves a centre by 0.1 eV, or by 0.3 for an early metal's d and 0.7 for a metal's p."}, "notes": ["Our DFT code projects the states on free atoms' orbitals, made orthogonal by Löwdin's method, and our own script averages over energy, so counts and shares are approximate.", "A shell's centre is the mean energy of the middle 80% of its filled states, over all its element's atoms, and its marks are the means around their 10% and 90% points. Its count includes its share of the bonds, so a formally empty shell has one too.", "Energies are from the Fermi level, and states are counted down to −12 eV, or −17 for Dy 5d and Si 3p. A shell may have gaps between its marks, so its centre is a mean and needn't be a level. Weight in a distant band can pull a mark far out, and the centre too.", "Densities of states are of both spins, and are converged to about 5%, except beside narrow peaks and in dips. Those at the Fermi level are averaged over about 0.1 eV, so beside a steep edge they take in its tail.", "The rest of the states lies in shells that aren't named, such as most elements' outer s, or in no orbital, as between the atoms. Most metals' empty p shells aren't projected on, so their neighbours' counts and shares take in part of that weight.", "The d shell of Dy is wide enough to take in part of the neighbours' states, so its weight in the filled states and at the Fermi level can be too high.", "The remaining notes are on the crystal's structure and ground state.", "Dy is calculated as trivalent, with its 4f electrons held in the core, so their moment and levels are left out. Its PAW file is pslibrary's, regenerated with an added f projector that was set by agreement with VASP."], "structure": {"cell": {"a": 9.838, "b": 11.57, "c": 5.703}, "sites": [["Dy", "8j", 0.2309, 0.3683, 0], ["Rh", "4a", 0, 0, 0.25], ["Rh", "8j", 0.1096, 0.64, 0], ["Si", "4b", 0.5, 0, 0.25], ["Si", "8g", 0, 0.2219, 0.25], ["Si", "8j", 0.1571, 0.1054, 0]], "relaxed_in": "r²SCAN", "starting_structure": "a calculated one from the Materials Project"}, "values": {"filled_shells": {"Dy 5d": {"electrons_per_atom": 2.3, "centre_eV": -2.98, "lower_mark_eV": -8.1, "upper_mark_eV": -0.5}, "Rh 4d": {"electrons_per_atom": 8.4, "centre_eV": -3.5, "lower_mark_eV": -5.7, "upper_mark_eV": -1.5}, "Si 3p": {"electrons_per_atom": 2.7, "centre_eV": -4.03, "lower_mark_eV": -7.9, "upper_mark_eV": -0.9}}, "states_at_the_fermi_level_per_eV_per_atom": 0.38, "mean_states_per_eV_per_atom_in_ranges_from_the_fermi_level": {"−1.5 to 0 eV": 0.44, "−0.3 to 0 eV": 0.41, "0 to 0.3 eV": 0.42, "0 to 1.5 eV": 0.28}, "shares_at_the_fermi_level_percent": {"Si 3p": 34, "Rh 4d": 30, "Dy 5d": 25, "the rest": 11}, "states_at_the_fermi_level_per_eV_per_atom_of_its_element": {"Dy 5d": 0.47, "Rh 4d": 0.38, "Si 3p": 0.25}}, "ground_state": {"method": "r²SCAN", "program": "our DFT code", "energy_above_hull_meV_per_atom": 0, "magnetic_order_without_4f_moments": "none"}, "notes_on_the_results": {"notes": ["Within 1.5 eV of the Fermi level the density of states, per eV and atom and averaged over about 0.1 eV, is highest (0.50) at −0.85 eV. Within 1.5 eV of the Fermi level it is lowest (0.18) at +0.60 eV."]}, "run_times": {"this_property": ["Our DFT code, r²SCAN single point with density of states (20 atoms, 7×7×7 k-mesh, 13×13×13 k-mesh for the density of states): 84 s on 16 vCPUs (AMD EPYC)."]}}